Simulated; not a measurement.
{"formula": "Ti8Si", "space_group": "I4/mmm", "property": "electric field gradients and quadrupole couplings", "method": {"name": "r²SCAN", "program": "dft", "known_error": "In our tests on 74 crystals, 83 quadrupole couplings of various elements lay typically 10% from the measured ones, and within 25% four times in five, though small ones can be far off."}, "notes": ["The gradients are for atoms at rest. Vzz is the tensor's principal value of largest size. A coupling is the size of eQVzz/h, for the isotope's tabulated quadrupole moment Q (Stone, IAEA, INDC(NDS)-0833, 2021). A site's number counts its element's sites in the structure's order."], "caution": "Some of these results are doubtful; see the notes after them.", "structure": {"cell": {"a": 8.666, "c": 3.944}, "sites": [["Ti", "8h", 0.3396, 0.3396, 0], ["Ti", "8i", 0.3288, 0, 0], ["Si", "2a", 0, 0, 0]], "relaxed_in": "r²SCAN", "starting_structure": "a calculated one from the Alexandria database"}, "values": {"sites": {"Ti1": {"Vzz_1e21_V_per_m2": 1.06, "asymmetry": 0.03, "Vzz_axis": "along c", "isotope": "49Ti", "quadrupole_coupling_size_MHz": 6.34, "highest_NQR_line_MHz": 1.36}, "Ti2": {"Vzz_1e21_V_per_m2": 0.8, "asymmetry": 0.61, "Vzz_axis": "at right angles to c (along its bonds to Si and Ti)", "isotope": "49Ti", "quadrupole_coupling_size_MHz": 4.78, "highest_NQR_line_MHz": 0.984}, "Si": {"Vzz_1e21_V_per_m2": -0.85, "asymmetry": 0.0}}}, "ground_state": {"method": "r²SCAN", "program": "dft", "energy_above_hull_meV_per_atom": 78, "magnetic_order": "none"}, "notes_on_the_results": {"notes": ["At Si, a coarser mesh of k-points may change the gradient by up to a quarter, or by 0.04 × 10²¹ V/m² where it is small."]}, "run_times": {"this_property": ["r²SCAN single point with electric field gradients (9 atoms, 3,000 k-points): 12 s on 16 vCPUs (AMD EPYC).", "r²SCAN single point with electric field gradients (9 atoms, 1,296 k-points): 20 s on 4 vCPUs (AMD EPYC).", "Together these used 4.5 vCPU-minutes."]}}